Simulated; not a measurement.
{"formula": "BaAgScS3", "space_group": "P2_1/m", "property": "spin–orbit splittings at the band edges", "method": {"name": "r²SCAN with spin–orbit coupling", "program": "dft", "known_error": "In our tests on 11 semiconductors with no atom heavier than tellurium, r²SCAN's split-off energies were typically 5% under the measured ones (in Carrier and Wei, arXiv:cond-mat/0403409), while its gaps are usually too narrow, and its spin splittings have had only one test against measurement (Sakano et al., arXiv:1205.3005)."}, "notes": ["The bands, and so the gap, were made self-consistent with spin–orbit coupling, with no atom moved.", "The crystal has an inversion, which with time reversal keeps every level twofold, so no band's spins are split.", "Coordinates of k are in the reciprocal axes of the conventional cell.", "The remaining notes are on the crystal's structure and ground state.", "r²SCAN puts Cu's and Ag's filled d levels too high, so such a compound's gap is typically 0.6 to 1.1 eV too narrow, and can close."], "values": {"r²SCAN_gap_without_the_coupling_eV": 1.05, "r²SCAN_gap_with_the_coupling_eV": 1.04, "valence_top_at": "Γ", "conduction_bottom_at": "zone-boundary point k = (0, 0, 0.5)", "valence_spin_splitting_meV": 0, "valence_spin_splitting_coefficient_α_eV_Å": 0, "conduction_spin_splitting_meV": 0, "conduction_spin_splitting_coefficient_α_eV_Å": 0}, "structure": {"cell": {"a": 8.046, "b": 4.003, "c": 9.129, "beta": 107.89}, "sites": [["Ag", "2e", 0.0951, 0.25, 0.0954], ["Ba", "2e", 0.2246, 0.25, 0.756], ["Sc", "2e", 0.6778, 0.25, 0.6514], ["S", "2e", 0.111, 0.25, 0.3723], ["S", "2e", 0.542, 0.25, 0.3586], ["S", "2e", 0.731, 0.25, 0.9525]], "relaxed_in": "r²SCAN", "starting_structure": "a calculated one from the Open Quantum Materials Database"}, "ground_state": {"method": "r²SCAN", "program": "dft", "energy_above_hull_meV_per_atom": 25, "magnetic_order": "none"}, "notes_on_the_results": {"notes": ["Without the coupling, neither edge is a threefold level that lies clear of the other bands, so no split-off energy is given."]}, "run_times": {"this_property": ["r²SCAN+SOC single point with band energies (12 atoms, 36 k-points, with a search for the band edges over many further k-points): 16 s on 16 vCPUs (AMD EPYC)."]}}